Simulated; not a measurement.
{"molecule": "La(NH2)(OEt)2", "what": "How amidodiethoxolanthanum ionises, takes up an electron and breaks into ions, in the gas", "formula": "C4H12LaNO2", "ligands": {"NH2": "amido", "OEt": "ethoxo"}, "about": "Each species is calculated as one molecule in vacuum, in its lowest form found. Molecules are chosen to fill series, and some have never been made.", "series": ["The ions of M(NH2)(OEt)2, in the gas", "The ions of La(OEt)2X, in the gas", "The ions of La(NH2)X2, in the gas", "The ions of La(NH2)₃₋ₙ(OEt)ₙ, in the gas", "Ions by the loss of NH2 from M(NH2)(OEt)2, in the gas", "Ions by the loss of X from La(OEt)2X, in the gas", "Ions by the loss of NH2 from La(NH2)X2, in the gas", "Ions by the loss of OEt from M(NH2)(OEt)2, in the gas", "Ions by the loss of OEt from La(OEt)2X, in the gas", "Ions by the loss of X from La(NH2)X2, in the gas"], "method": {"program": "PySCF 2.15.1, with density fitting. Our own code converges most of its orbitals, by direct minimisation, moves the atoms, and does some of its sums in a faster order.", "structures": "Relaxed in ωB97X-D3(BJ) and def2-TZVP (def2-SVP on C and H past 12 atoms), with core potentials beyond Kr, and with diffuse s and p functions for an anion. Differences of its forces gave the harmonic vibrations. Hirshfeld's charges and spins rest on spherical, spin-restricted Hartree–Fock atoms in their ground configurations, with fractional fillings.", "search": "A neutral's shapes, conformers and spins were searched with the learned potential OrbMol-v2, and then with DFT. Each ion was relaxed in its likely spins, first in def2-SVP, from the neutral's structure, from forms that the potential proposed and, with up to 8 atoms, from stretched and bent ones. It's the lowest form that any start reached, even if its bonds changed. Other isomers weren't searched for, and may lie lower.", "energies": "Differences of single points on those structures, with all electrons and scalar relativity (X2C), in x2c-TZVPPall with diffuse s, p and d functions (on H, x2c-TZVPall with a diffuse s). Each electronic state is the lowest found in ωB97X-D3(BJ), and the other methods start from it. Open shells are unrestricted, and so is a singlet where that was found to lower it. The main method is ωB97M-V, whose VV10 term is added after convergence, and B2GP-PLYP is a double hybrid. Each species has the spin that is lowest in ωB97M-V, unless all three other functionals put another lower. PBE0, and r²SCAN more so, tend to spread a hole or an extra electron too widely, which makes such ions too stable. An anion counts only if it holds its electron, in ωB97M-V and at its own structure, since the energy of one that doesn't depends on the basis.", "CCSD(T)": "On BHandHLYP's determinant of the same state, in x2c-QZVPPall with diffuse s to f functions (on H, x2c-TZVPPall with diffuse s and p). The empty orbitals are cut to the natural ones with fillings over about 10⁻⁴, and MP2 adds the rest. The valence is correlated, with the outer core of groups 1 to 12 and the filled d shell of groups 13 and 14. It isn't extrapolated to a complete basis.", "shared_terms": "Every method's value includes the same spin–orbit shift, from two-component X2C with Boettger's screening, in a split-valence basis, with 30% exact and 70% non-collinear Slater exchange, whose spin part is scaled where a transition metal's spin would otherwise change. In tests that scaling itself lowered a state by up to 0.14 eV (2% of an ionisation energy), and which states had it isn't recorded. The shift can also miss much of a degenerate level's lowering, which matters most in small radicals of heavy metals. Adiabatic values and thresholds are for 0 K, with the same unscaled zero-point energies. Vertical ones have none. An affinity is positive where the anion lies below the neutral.", "neutrals_whose_search_was_refined_in_PBE0-D3(BJ)_in_dft": ["La(NH2)(OEt)2", "La(OEt)2", "NH2", "OEt"]}, "checks_against_measurements": ["On 24 measured vertical ionisation energies of transition metals' compounds (d⁰ and d¹⁰ halides and oxides, metallocenes and two carbonyls), ωB97M-V is off by a mean of 0.22 eV (2.3%), which passes the limit of 5% that was set beforehand, as do its trends. It had no case like this one, so this counts as unchecked.", "On 23 measured adiabatic ionisation energies of transition metals' compounds (small oxides, carbonyls, Cp compounds and three monofluorides), ωB97M-V is off by a mean of 0.22 eV (2.9%), which passes the limit of 5% that was set beforehand, as do its trends. It had no case like this one, so this counts as unchecked.", "On 36 measured adiabatic electron affinities of transition metals' compounds (mostly oxides and carbonyls, with only two halides), ωB97M-V is off by a mean of 0.20 eV (9.8%), which passes the limit of 12% that was set beforehand, as do its trends. It had no case like this one, so this counts as unchecked.", "On 14 measured vertical detachment energies (two thirds of them of metal halides' closed-shell anions), ωB97M-V is off by a mean of 0.13 eV (2.7%), but that is too few to judge. It gave no value for 1 more. Its mean signed error is -2.0%, and its largest is 0.22 eV. Its differences between related molecules are 17% off, and 5 of the 5 that are clearly not zero have the right sign. The other methods' mean errors are PBE0-D3(BJ) 11.1% on 14, r²SCAN-D4 15.0% on 14, B2GP-PLYP-D3(BJ) 5.4% on 14, CCSD(T) 1.2% on 14.", "On 16 measured thresholds of dissociative ionisation (of halomethanes, three hydrides and three carbonyls), ωB97M-V is off by a mean of 0.25 eV (2.1%), which passes the limit of 3% that was set beforehand, as do its trends. It had no case like this one, so this counts as unchecked.", "Vertical affinities and the other thresholds have no check of their own."], "check_of_the_search": "120 of these molecules, of up to 25 atoms, were drawn at random and calculated again from other starts, with twice the search. Of 63 main-group ones, 59 kept their ionisation energies and adiabatic affinity within 0.05 eV (about 0.5% of an ionisation energy), and in 1 a value changed by over 0.2 eV or only one search found the ion. Of 57 with a transition metal, 54 kept their ionisation energies and adiabatic affinity within 0.05 eV (about 0.5% of an ionisation energy), and in none a value changed by over 0.2 eV or only one search found the ion.", "check_in_a_second_code": "Psi4 1.11 repeated ωB97M-V's single points for 56 small molecules drawn at random, from its own first guess and with no search for the electronic state. Of 99 adiabatic ionisation energies and affinities, 88 agree within 0.02 eV (about 0.2% of an ionisation energy, or 1% of an affinity), and 9 differ by over 0.1 eV. In 8 of those Psi4's total energies are the higher, as they would be if it stopped in a higher state. The median difference is 0.3 meV. ", "doubts": ["Some of these results are doubtful; see the notes after them."], "ionisation": {"vertical_ionisation_energy": {"eV": {"ωB97M-V": 8.39, "PBE0-D3(BJ)": 8.07, "r²SCAN-D4": 7.73, "B2GP-PLYP-D3(BJ)": 8.32, "CCSD(T)": 8.39}, "agreement": "They agree on its sign, and span 0.66 eV (8% of ωB97M-V's).", "of_which_eV": {"spin–orbit": 0.0}}, "adiabatic_ionisation_energy": {"eV": {"ωB97M-V": 7.48, "PBE0-D3(BJ)": 7.35, "r²SCAN-D4": 7.24, "B2GP-PLYP-D3(BJ)": 7.4, "CCSD(T)": 7.44}, "agreement": "They agree on its sign, and span 0.24 eV (3% of ωB97M-V's).", "of_which_eV": {"zero-point": 0.0, "spin–orbit": 0.0}}, "the_ion's_relaxation_from_the_neutral's_structure_in_ωB97M-V_eV": -0.92, "the_orbital_that_is_emptied_in_ωB97M-V": {"percent_on": {"N 2p": 87, "La 5d": 8}, "rms_radius_Å": 1.4, "without_that_electron_it_is_a": "doublet"}}, "attachment": {"vertical_electron_affinity": {"eV": {"ωB97M-V": 0.18, "PBE0-D3(BJ)": 0.35, "r²SCAN-D4": 0.35, "B2GP-PLYP-D3(BJ)": 0.28, "CCSD(T)": 0.34}, "agreement": "They agree on its sign, and span 0.17 eV (94% of ωB97M-V's).", "of_which_eV": {"spin–orbit": 0.0}}, "adiabatic_electron_affinity": {"eV": {"ωB97M-V": 0.28, "PBE0-D3(BJ)": 0.44, "r²SCAN-D4": 0.45, "B2GP-PLYP-D3(BJ)": 0.39}, "agreement": "They agree on its sign, and span 0.17 eV (61% of ωB97M-V's).", "no_value": {"CCSD(T)": "Its run crashed, or ran out of time or memory."}, "of_which_eV": {"zero-point": 0.05, "spin–orbit": 0.0}}, "anion's_vertical_detachment_energy": {"eV": {"ωB97M-V": 0.41, "PBE0-D3(BJ)": 0.56, "r²SCAN-D4": 0.54, "B2GP-PLYP-D3(BJ)": 0.5}, "agreement": "They agree on its sign, and span 0.15 eV (37% of ωB97M-V's).", "no_value": {"CCSD(T)": "Its run crashed, or ran out of time or memory."}, "of_which_eV": {"spin–orbit": 0.0}}, "the_ion's_relaxation_from_the_neutral's_structure_in_ωB97M-V_eV": -0.06, "the_extra_electron's_orbital_in_the_relaxed_anion_in_ωB97M-V": {"percent_on": {"La 6s": 46, "La 5d": 15, "beyond the free atoms' filled and partly filled shells": 37}, "rms_radius_Å": 3.4, "without_that_electron_it_is_a": "singlet"}}, "breaking": {"a_threshold_is": "The least energy that an electron has to bring, for two parts at rest in their lowest forms. An ion can appear later than that, since no barrier or rate of breaking is calculated, and attachment happens only at the molecule's resonances, which aren't calculated either. A negative threshold means that the step gives out energy. To break a bond into neutrals or an ion pair, an electron usually has to excite the molecule first, which can take several eV more than the energy given. Only the breaks that are listed were calculated, and another, such as one within a ligand or the loss of H2 or HX, may need less.", "breaks": [{"parts": [{"species": "La(OEt)2", "name": "diethoxolanthanum", "spins": {"La(OEt)2": "doublet", "La(OEt)2⁺": "singlet", "La(OEt)2⁻": "singlet"}, "in_ωB97M-V_eV": {"adiabatic ionisation energy": 4.67, "adiabatic electron affinity": 0.63}}, {"species": "NH2", "name": "amino radical", "spins": {"NH2": "doublet", "NH2⁺": "triplet", "NH2⁻": "singlet"}, "in_ωB97M-V_eV": {"adiabatic ionisation energy": 11.11, "adiabatic electron affinity": 0.67}}], "thresholds": [{"bond dissociation energy at 0 K": "La(NH2)(OEt)2 → La(OEt)2 + NH2", "eV": {"ωB97M-V": 3.94, "PBE0-D3(BJ)": 3.7, "r²SCAN-D4": 3.62, "B2GP-PLYP-D3(BJ)": 3.79, "CCSD(T)": 3.82}, "agreement": "They agree on its sign, and span 0.32 eV (8% of ωB97M-V's).", "of_which_eV": {"zero-point": -0.11, "spin–orbit": 0.01}}, {"dissociative ionisation": "e⁻ + La(NH2)(OEt)2 → La(OEt)2⁺ + NH2 + 2 e⁻", "eV": {"ωB97M-V": 8.61, "PBE0-D3(BJ)": 8.46, "r²SCAN-D4": 8.36, "B2GP-PLYP-D3(BJ)": 8.55, "CCSD(T)": 8.56}, "agreement": "They agree on its sign, and span 0.25 eV (3% of ωB97M-V's).", "of_which_eV": {"zero-point": -0.08, "spin–orbit": 0.01}, "dissociation_energy_of_La(NH2)(OEt)2⁺_into_these_in_ωB97M-V_eV": 1.13}, {"dissociative ionisation": "e⁻ + La(NH2)(OEt)2 → La(OEt)2 + NH2⁺ + 2 e⁻", "eV": {"ωB97M-V": 15.05, "PBE0-D3(BJ)": 14.79, "r²SCAN-D4": 14.71, "B2GP-PLYP-D3(BJ)": 14.87, "CCSD(T)": 14.94}, "agreement": "They agree on its sign, and span 0.34 eV (2% of ωB97M-V's).", "of_which_eV": {"zero-point": -0.17, "spin–orbit": 0.01}, "dissociation_energy_of_La(NH2)(OEt)2⁺_into_these_in_ωB97M-V_eV": 7.57}, {"dissociative attachment": "e⁻ + La(NH2)(OEt)2 → La(OEt)2⁻ + NH2", "eV": {"ωB97M-V": 3.31, "PBE0-D3(BJ)": 3.15, "r²SCAN-D4": 3.17, "B2GP-PLYP-D3(BJ)": 3.18, "CCSD(T)": 3.02}, "agreement": "They agree on its sign, and span 0.29 eV (9% of ωB97M-V's).", "of_which_eV": {"zero-point": -0.14, "spin–orbit": 0.02}, "dissociation_energy_of_La(NH2)(OEt)2⁻_into_these_in_ωB97M-V_eV": 3.6}, {"dissociative attachment": "e⁻ + La(NH2)(OEt)2 → La(OEt)2 + NH2⁻", "eV": {"ωB97M-V": 3.27, "PBE0-D3(BJ)": 3.16, "r²SCAN-D4": 3.09, "B2GP-PLYP-D3(BJ)": 3.15, "CCSD(T)": 3.09}, "agreement": "They agree on its sign, and span 0.18 eV (6% of ωB97M-V's).", "of_which_eV": {"zero-point": -0.12, "spin–orbit": 0.01}, "dissociation_energy_of_La(NH2)(OEt)2⁻_into_these_in_ωB97M-V_eV": 3.55}, {"ion pair": "e⁻ + La(NH2)(OEt)2 → La(OEt)2⁺ + NH2⁻ + e⁻", "eV": {"ωB97M-V": 7.94, "PBE0-D3(BJ)": 7.92, "r²SCAN-D4": 7.83, "B2GP-PLYP-D3(BJ)": 7.9, "CCSD(T)": 7.84}, "agreement": "They agree on its sign, and span 0.11 eV (1% of ωB97M-V's).", "of_which_eV": {"zero-point": -0.09, "spin–orbit": 0.01}}]}, {"parts": [{"species": "La(NH2)(OEt)", "name": "amido(ethoxo)lanthanum", "spins": {"La(NH2)(OEt)": "doublet", "La(NH2)(OEt)⁺": "singlet", "La(NH2)(OEt)⁻": "singlet"}, "in_ωB97M-V_eV": {"adiabatic ionisation energy": 4.68, "adiabatic electron affinity": 0.63}}, {"species": "OEt", "name": "ethoxyl radical", "spins": {"OEt": "doublet", "OEt⁺": "singlet", "OEt⁻": "singlet"}, "in_ωB97M-V_eV": {"adiabatic ionisation energy, to OEt⁺ (rearranged)": 6.28, "adiabatic electron affinity": 1.55}, "notes": ["OEt⁺ has 1 stretched or broken C–H bond (1.89 Å) and 1 new O–H contact at a bonding distance (0.98 Å).", "In the search's def2-SVP, the lowest form with the neutral's bonds is a triplet 3.9 eV higher, which may not be a minimum."]}], "thresholds": [{"bond dissociation energy at 0 K": "La(NH2)(OEt)2 → La(NH2)(OEt) + OEt", "eV": {"ωB97M-V": 4.71, "PBE0-D3(BJ)": 4.44, "r²SCAN-D4": 4.42, "B2GP-PLYP-D3(BJ)": 4.68, "CCSD(T)": 4.73}, "agreement": "They agree on its sign, and span 0.31 eV (7% of ωB97M-V's).", "of_which_eV": {"zero-point": -0.12, "spin–orbit": 0.01}}, {"dissociative ionisation": "e⁻ + La(NH2)(OEt)2 → La(NH2)(OEt)⁺ + OEt + 2 e⁻", "eV": {"ωB97M-V": 9.39, "PBE0-D3(BJ)": 9.21, "r²SCAN-D4": 9.15, "B2GP-PLYP-D3(BJ)": 9.45, "CCSD(T)": 9.5}, "agreement": "They agree on its sign, and span 0.35 eV (4% of ωB97M-V's).", "of_which_eV": {"zero-point": -0.09, "spin–orbit": 0.0}, "dissociation_energy_of_La(NH2)(OEt)2⁺_into_these_in_ωB97M-V_eV": 1.91}, {"dissociative ionisation": "e⁻ + La(NH2)(OEt)2 → La(NH2)(OEt) + OEt⁺ (rearranged) + 2 e⁻", "eV": {"ωB97M-V": 10.99, "PBE0-D3(BJ)": 10.84, "r²SCAN-D4": 10.86, "B2GP-PLYP-D3(BJ)": 10.96, "CCSD(T)": 11.04}, "agreement": "They agree on its sign, and span 0.20 eV (2% of ωB97M-V's).", "of_which_eV": {"zero-point": -0.01, "spin–orbit": 0.01}, "dissociation_energy_of_La(NH2)(OEt)2⁺_into_these_in_ωB97M-V_eV": 3.51}, {"dissociative attachment": "e⁻ + La(NH2)(OEt)2 → La(NH2)(OEt)⁻ + OEt", "eV": {"ωB97M-V": 4.08, "PBE0-D3(BJ)": 3.89, "r²SCAN-D4": 3.97, "B2GP-PLYP-D3(BJ)": 4.06, "CCSD(T)": 3.93}, "agreement": "They agree on its sign, and span 0.19 eV (5% of ωB97M-V's).", "of_which_eV": {"zero-point": -0.16, "spin–orbit": 0.01}, "dissociation_energy_of_La(NH2)(OEt)2⁻_into_these_in_ωB97M-V_eV": 4.37}, {"dissociative attachment": "e⁻ + La(NH2)(OEt)2 → La(NH2)(OEt) + OEt⁻", "eV": {"ωB97M-V": 3.16, "PBE0-D3(BJ)": 2.98, "r²SCAN-D4": 2.92, "B2GP-PLYP-D3(BJ)": 3.07, "CCSD(T)": 3.07}, "agreement": "They agree on its sign, and span 0.24 eV (8% of ωB97M-V's).", "of_which_eV": {"zero-point": -0.12, "spin–orbit": 0.01}, "dissociation_energy_of_La(NH2)(OEt)2⁻_into_these_in_ωB97M-V_eV": 3.45}, {"ion pair": "e⁻ + La(NH2)(OEt)2 → La(NH2)(OEt)⁺ + OEt⁻ + e⁻", "eV": {"ωB97M-V": 7.84, "PBE0-D3(BJ)": 7.75, "r²SCAN-D4": 7.65, "B2GP-PLYP-D3(BJ)": 7.85, "CCSD(T)": 7.85}, "agreement": "They agree on its sign, and span 0.20 eV (3% of ωB97M-V's).", "of_which_eV": {"zero-point": -0.08, "spin–orbit": 0.0}}]}], "notes": ["In ωB97M-V the lowest dissociative ionisation here is e⁻ + La(NH2)(OEt)2 → La(OEt)2⁺ + NH2 + 2 e⁻, at 8.61 eV. It's the lowest in the other methods too.", "In ωB97M-V the lowest dissociative attachment here is e⁻ + La(NH2)(OEt)2 → La(NH2)(OEt) + OEt⁻, at 3.16 eV. Another is lower in CCSD(T)."]}, "structures": [{"species": "La(NH2)(OEt)2", "spin": "singlet", "in_ωB97X-D3(BJ)": {"parts": [{"part": "La", "count": 1, "Hirshfeld_charge_e": 1.01}, {"part": "NH2", "count": 1, "distances_Å": {"La–N": 2.316}, "Hirshfeld_charge_e": -0.32}, {"part": "OEt", "count": 2, "distances_Å": {"La–O": 2.193}, "Hirshfeld_charge_e": -0.35}], "angles_degrees": {"N–La–O": [114], "O–La–O": [121]}, "zero_point_energy_eV": 4.429, "atoms_Å": "La 0.000 0.000 0.000; N -2.190 0.070 -0.751; H -2.548 0.602 -1.538; H -3.006 -0.319 -0.289; C 2.461 3.423 0.135; C 2.106 2.652 -1.133; O 1.282 1.557 -0.860; H 1.548 3.803 0.623; H 2.984 2.769 0.851; H 3.114 4.283 -0.088; H 1.607 3.335 -1.850; H 3.038 2.311 -1.626; C 0.569 0.663 4.124; C 0.386 -0.707 3.478; O 0.200 -0.607 2.097; H 0.719 0.577 5.213; H -0.319 1.292 3.947; H 1.445 1.178 3.695; H -0.480 -1.219 3.944; H 1.273 -1.335 3.698"}}, {"species": "La(NH2)(OEt)2⁺", "spin": "doublet", "⟨S²⟩_in_ωB97M-V": 0.75, "starts_relaxed": {"by the learned potential": 38, "by DFT": 3}, "in_ωB97X-D3(BJ)": {"parts": [{"part": "La", "count": 1, "Hirshfeld_charge_e": 1.17, "Hirshfeld_spin": 0.03}, {"part": "NH2", "count": 1, "distances_Å": {"La–N": 2.676}, "Hirshfeld_charge_e": 0.27, "Hirshfeld_spin": 0.96}, {"part": "OEt", "count": 2, "distances_Å": {"La–O": 2.105}, "Hirshfeld_charge_e": -0.22, "Hirshfeld_spin": 0.01}], "angles_degrees": {"N–La–O": [96], "O–La–O": [111]}, "zero_point_energy_eV": 4.433, "atoms_Å": "La 0.000 0.000 0.000; N -2.552 0.686 -0.426; H -2.892 1.379 -1.101; H -3.356 0.445 0.164; C 1.779 3.643 0.732; C 1.417 3.132 -0.652; O 0.821 1.845 -0.593; H 0.885 3.718 1.370; H 2.502 2.970 1.221; H 2.237 4.642 0.667; H 0.711 3.822 -1.146; H 2.315 3.073 -1.292; C 0.198 1.544 3.822; C -0.114 0.093 3.496; O -0.152 -0.130 2.095; H 0.220 1.699 4.912; H -0.566 2.215 3.398; H 1.180 1.835 3.417; H -1.089 -0.199 3.923; H 0.646 -0.574 3.937"}}, {"species": "La(NH2)(OEt)2⁻", "spin": "doublet", "⟨S²⟩_in_ωB97M-V": 0.75, "starts_relaxed": {"by the learned potential": 38, "by DFT": 3}, "in_ωB97X-D3(BJ)": {"parts": [{"part": "La", "count": 1, "Hirshfeld_charge_e": 0.25, "Hirshfeld_spin": 0.95}, {"part": "NH2", "count": 1, "distances_Å": {"La–N": 2.357}, "Hirshfeld_charge_e": -0.39, "Hirshfeld_spin": 0.01}, {"part": "OEt", "count": 2, "distances_Å": {"La–O": 2.226}, "Hirshfeld_charge_e": -0.43, "Hirshfeld_spin": 0.02}], "angles_degrees": {"N–La–O": [107], "O–La–O": [111]}, "zero_point_energy_eV": 4.378, "atoms_Å": "La 0.000 0.000 0.000; N -2.257 0.402 -0.547; H -2.606 0.983 -1.302; H -3.076 0.056 -0.057; C 2.308 3.470 0.682; C 1.859 2.984 -0.698; O 1.157 1.795 -0.629; H 1.434 3.619 1.338; H 2.960 2.719 1.158; H 2.863 4.424 0.615; H 1.240 3.781 -1.169; H 2.757 2.875 -1.345; C 0.729 1.249 3.976; C 0.239 -0.145 3.575; O 0.102 -0.276 2.206; H 0.835 1.342 5.072; H 0.019 2.017 3.627; H 1.706 1.459 3.510; H -0.728 -0.341 4.090; H 0.953 -0.899 3.975"}}], "notes_on_the_results": {"doubts": ["OEt keeps 1 imaginary mode, of up to 64i cm⁻¹, which pushing the atoms that way didn't remove."]}, "run_times": ["ωB97X-D3(BJ) relaxations of a neutral species, with its vibrations, and its single points in four functionals and with spin–orbit coupling, and its ions at that structure, its Hartree–Fock orbitals and its dipole in small fields, in PySCF, 3 runs (12 to 20 atoms): 1,039 to 1,947 s each on 8 vCPUs (AMD EPYC).", "CCSD(T) in a quadruple-zeta basis, in PySCF, 10 runs (17 to 20 atoms): 558 to 16,899 s each on 32 vCPUs (AMD EPYC, Intel Xeon).", "CCSD(T) in a quadruple-zeta basis, in PySCF, with no result as it ran out of memory, 2 runs: 9,929 to 10,777 s each on 32 vCPUs (AMD EPYC, Intel Xeon).", "CCSD(T) in a quadruple-zeta basis, in PySCF (20 atoms): 18,198 s on 60 vCPUs (Intel Xeon).", "search over the ions' shapes, conformers and spins, with the learned potential OrbMol-v2, 5 runs (3 to 20 atoms): 16 to 110 s each on 4 vCPUs (AMD EPYC, Intel Xeon).", "ωB97X-D3(BJ) relaxations of a cation, with its vibrations, and its single points in four functionals and with spin–orbit coupling, in PySCF, 3 runs (12 to 20 atoms): 483 to 1,052 s each on 8 vCPUs (AMD EPYC).", "ωB97X-D3(BJ) relaxations of an anion, with its vibrations, and its single points in four functionals and with spin–orbit coupling, in PySCF, 3 runs (12 to 20 atoms): 939 to 1,401 s each on 8 vCPUs (AMD EPYC).", "CCSD(T) in a quadruple-zeta basis, in PySCF, with no result as it passed its time limit: 21,604 s on 60 vCPUs (AMD EPYC).", "ωB97X-D3(BJ) relaxations of a neutral species, with its vibrations, and its single points in four functionals and with spin–orbit coupling, and its ions at that structure, its Hartree–Fock orbitals and its dipole in small fields, in PySCF, 2 runs (3 to 8 atoms): 36 to 363 s each on 4 vCPUs (AMD EPYC).", "CCSD(T) in a quadruple-zeta basis, in PySCF, 6 runs (3 to 8 atoms): 9 to 244 s each on 4 vCPUs (AMD EPYC).", "ωB97X-D3(BJ) relaxations of a cation, with its vibrations, and its single points in four functionals and with spin–orbit coupling, in PySCF, 2 runs (3 to 8 atoms): 22 to 271 s each on 4 vCPUs (AMD EPYC).", "ωB97X-D3(BJ) relaxations of an anion, with its vibrations, and its single points in four functionals and with spin–orbit coupling, in PySCF, 2 runs (3 to 8 atoms): 26 to 289 s each on 4 vCPUs (AMD EPYC).", "search over shapes, conformers and spins, with the learned potential OrbMol-v2 (12 atoms): 32 s on 4 vCPUs (AMD EPYC).", "CCSD(T) in a quadruple-zeta basis, in PySCF, 6 runs (12 atoms): 237 to 1,734 s each on 16 vCPUs (AMD EPYC)."]}